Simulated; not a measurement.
{"formula": "HfO2", "space_group": "Pbca", "property": "surface energy and band edges", "of": {"face": "(1 2 1)", "termination": "O, with 4 O at 0.32 Å beneath it as cut"}, "method": {"name": "r²SCAN on a slab, with HSE06 for the band edges that are marked so", "program": "dft", "known_error": "In our tests on ten faces, ionisation energies were on average 0.4 eV off in HSE06 and 0.8 in r²SCAN, and up to 1.1 and 1.7 too low (MgO), and seven faces' affinities 0.3 and 0.4 eV off on average, and up to 0.9 and 1.2; the surface energy is untested."}, "notes": ["The band edges are the crystal's own, and leave out the face's states in the gap.", "The cut breaks 15.5 Hf–O (2.04 to 2.21 Å) bonds per nm², for the two new faces together.", "The slab is bare and stoichiometric. A learned potential (PET-OMat) chose its cut and starting positions, from which r²SCAN relaxed it, with its middle held. A reconstruction may have been missed.", "The values leave out spin–orbit coupling.", "The remaining notes are on the crystal's structure and ground state.", "The measured crystal that matches it was made under high pressure, and may be only metastable at normal pressure.", "A real form can lie above another if it is made at high pressure or temperature. DFT can also misrank two forms, as r²SCAN puts rutile above anatase, and hcp Co above bcc.", "The gap in r²SCAN is typically 20 to 30% too narrow, by our tests."], "values": {"surface_energy_J_per_m2": 1.37, "ionisation_energy_eV": 7.54, "electron_affinity_eV": 2.72, "ionisation_energy_hse06_eV": 8.29, "electron_affinity_hse06_eV": 2.32, "gap_at_face_eV": 4.31, "filled_surface_states_above_valence_top_eV": 0.52, "tensile_surface_stress_averaged_over_directions_N_per_m": 3.9, "outer_atoms_move_out_from_slab_middle_A": {"O": -0.08}}, "measured": ["Measured on HfO2 (phase not stated): electron affinity 2.5 eV.", "Measured on HfO2 (phase not stated): electron affinity 2.7 eV."], "structure": {"cell": {"a": 5.063, "b": 10.012, "c": 5.23}, "sites": [["Hf", "8c", 0.2453, 0.1155, 0.0351], ["O", "8c", 0.0023, 0.0229, 0.7385], ["O", "8c", 0.1275, 0.7102, 0.3742]], "relaxed_in": "r²SCAN", "starting_structure": "a measured one from the Crystallography Open Database", "slab": {"atoms": 144, "thickness_A": 17.7, "surface_cell": {"a": 7.28, "b": 12.38, "gamma": 91.1}}}, "ground_state": {"method": "r²SCAN", "program": "dft", "energy_above_hull_meV_per_atom": 15, "magnetic_order": "none"}, "notes_on_the_results": {"notes": ["The remaining notes are on the crystal's structure and ground state.", "The crystal lies 15 meV per atom above another structure of this formula, a measured one (COD 1528988) in space group P2_1/c."]}, "run_times": {"this_property": ["The learned potential PET-OMat, first guess at the structure, which DFT may not use (24 atoms): 10 s on 4 vCPUs (Intel Xeon).", "The learned potential PET-OMat, screening and relaxations of candidate slabs, 4 runs: from 96 s (at most 128 atoms, 1 face) to 9.7 min (at most 128 atoms, 12 faces) on 16 vCPUs (AMD EPYC), summing to 19 min.", "r²SCAN relaxation in a fixed cell, 6 runs (cell with vacuum): from 39 s (48 atoms, 16 k-points, 6 steps) to 78 s (144 atoms, 6 k-points, 5 steps) on 16 vCPUs (AMD EPYC), summing to 5.9 min.", "r²SCAN single point, 5 runs (cell with vacuum): from 17 s (96 atoms, 2 k-points) to 56 s (144 atoms, 6 k-points) on 16 vCPUs (AMD EPYC), summing to 3.4 min.", "r²SCAN single point, 7 runs: from 11 s (24 atoms, 48 k-points) to 53 s (48 atoms, 6 k-points, cell with vacuum) on 4 vCPUs (AMD EPYC), summing to 3.9 min.", "r²SCAN single point with band energies, 3 runs (cell with vacuum): from 61 s (72 atoms, 8 k-points, bands at 18 k-points) to 3.6 min (144 atoms, 6 k-points, bands at 17 k-points) on 16 vCPUs (AMD EPYC), summing to 6.7 min.", "r²SCAN single point with band energies, 2 runs (24 atoms, bands at 1 k-point): 6 s (18 k-points) and 7 s (24 k-points) on 4 vCPUs (AMD EPYC).", "HSE06 single point with band energies (24 atoms, 18 k-points, bands at 2 k-points): 20 s on 16 vCPUs (AMD EPYC).", "HSE06 single point (96 atoms, 2 k-points, cell with vacuum): 14 min on 32 vCPUs (AMD EPYC).", "HSE06 single point, 2 runs (48 atoms, cell with vacuum): 6.5 min (9 k-points) and 14 min (6 k-points) on 16 vCPUs (AMD EPYC).", "Together these used 23 vCPU-hours.", "These runs were for 3 cuts of its faces together."]}}